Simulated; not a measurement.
{"formula": "MgNi2Ga5", "space_group": "Immm", "property": "Bader charges", "method": {"name": "r²SCAN, with Bader's analysis of the density", "program": "our DFT code", "known_error": "In our tests on over 100 crystals, our DFT code's and VASP's mean charges of an element differed by 0.01 e in the median, and by about 0.3 e at most, in perchlorates, where our DFT code's match a calculation with all the electrons."}, "notes": ["Sites are numbered by element in the order of the structure's list, and are given only where an element's atoms differ by 0.05 e or more.", "A Bader charge is not an oxidation state: in a salt it's usually smaller, and in an alloy it also counts how the atoms share the space.", "Our own script averages the atoms' charges, and gives any maximum of the density on a bond between two like atoms of a non-metal or metalloid to those atoms.", "Electrons between the atoms, as in an electride, count as an atom's unless the density has a maximum there."], "structure": {"cell": {"a": 3.662, "b": 7.509, "c": 9.034}, "sites": [["Mg", "2a", 0, 0, 0], ["Ni", "4j", 0.5, 0, 0.243], ["Ga", "2d", 0.5, 0, 0.5], ["Ga", "8l", 0, 0.1946, 0.3445]], "relaxed_in": "r²SCAN", "starting_structure": "a calculated one from the Alexandria database"}, "values": {"mean_charges_e": {"Mg": 1.57, "Ni": -0.92, "Ga": 0.05}, "charges_of_unlike_sites_e": {"Ga1": 0.1, "Ga2": 0.04}, "mean_basin_volumes_Å3": {"Mg": 7.5, "Ni": 17.5, "Ga": 16.3}}, "ground_state": {"method": "r²SCAN", "program": "our DFT code", "energy_above_hull_meV_per_atom": 111, "magnetic_order": "none"}, "run_times": {"this_property": ["Our DFT code, r²SCAN single point with Bader charges (8 atoms, 768 k-points): 41 s on 4 vCPUs (AMD EPYC)."]}}